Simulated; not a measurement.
{"title": "A matched pair for the selective deposition of HfO₂: HfCp(NMe₂)₃, with BuSH as the inhibitor, on Cu(111) and on SiO₂", "precursor": "HfCp(NMe₂)₃ [(cyclopentadienyl)tris(dimethylamido)hafnium]", "inhibitor": "BuSH [butanethiol]", "co-reactant": "H₂O [water]", "series": ["Selective deposition: each precursor, after BuSH [butanethiol], on two surfaces. The first is bare Cu(111), and the second is amorphous SiO₂ with 4.1 OH per nm²", "Selective deposition: HfCp(NMe₂)₃ [(cyclopentadienyl)tris(dimethylamido)hafnium], after each inhibitor, on two surfaces. The first is bare Cu(111), and the second is amorphous SiO₂ with 4.1 OH per nm²"], "method": "Plane-wave PAW DFT, on periodic slabs. Learned potentials quenched any glass and proposed the poses and paths, and r²SCAN+rVV10 refined the lowest, so it gives the structures, bond lengths and charges. The other functionals' energies are single points on those structures, with hybrids only where the slab has a gap. A lower pose or path may exist, and only a few sorts of first reaction were searched. On a layer those were up to three sorts at what is left of the surface, and one attack on the inhibitor.", "known_errors": "Such calculations failed our test of whether they predict a measured selectivity. A kinetic rule, which we fixed beforehand, turned their energies into a call of growth on one surface, on the other, or with no selectivity. It was right for 22 of 50 published cases (44%), where always saying “no selectivity” is right for 25. Of the 25 selective cases it got 6 and had 3 backwards, and it called 9 of the other 25 selective. Where all the functionals agreed it was right for 19 of 38. On 24 further cases it got 11, as does that same guess. This tests the slabs, the energies and that rule together, and says nothing of any one energy's accuracy. The simpler comparisons of rates that are given here weren't tested themselves, and neither they nor the methods' agreement should be read as a forecast of whether or where a film grows. Each surface is one small, ideal patch, which is taken to stay as it is. A rate is that of the most reactive site that was found, however scarce, so a face with few such sites can seem as reactive as one with many. Steps, grain boundaries, dirt, later reactions, the precursor's decomposition in the gas and the growth of nuclei are left out, so a ratio of first steps' rates isn't a film's selectivity. This method's transition states missed our check against measurements: r²SCAN+rVV10 put 18 of 19, mostly of small molecules on silicon and metals, lower against the gas than experiments do, and was off by 0.38 eV on average (76% of their mean size, or 3.7 decades in a rate at 250 °C), and rev-vdW-DF2 by 0.30 eV (59%). A second check judged r²SCAN+rVV10's mean errors by pass marks that we fixed beforehand. Its measurements are mostly of small molecules, and its desorptions mostly of weakly bound ones, near 200 K. The 55 free-energy barriers to desorption from metals were 22% off, mostly too high, which passes, but is no better than guessing one value for all (rev-vdW-DF2 was 30% off, mostly too low, and misses). Without Au and Ag r²SCAN+rVV10's error is 32%, which would miss. The 31 on bare oxides and graphite were 18% off, which passes (rev-vdW-DF2 was 29% off, and misses). The 20 prefactors of desorption were 1.5 decades off, mostly too high, which only just passes, but is no better than guessing one value for all. The 16 free-energy barriers to a first reaction on metals were 26% off, mostly too low, which misses (rev-vdW-DF2 was 26% off, mostly too low, and misses). The 14 free-energy barriers to a layer's decomposition on metals were 51% off, mostly too high, which misses, and is no better than guessing one value for all (rev-vdW-DF2 was 50% off, and misses). The worst was four times too high, in a perfect layer that left its fragments no free site, and 3 more layers gave no value. The 10 chances that a precursor reacts at a collision were 4.2 decades off, too high in 8, which misses, and is no better than guessing one value for all (rev-vdW-DF2 was 4.0 decades off, too high in 8, and misses). About half of those references are our estimates from the dose that saturates a face, whereas the calculation is for its best site. The 12 chances that H₂ or CH₄ reacts at a collision with a metal were 1.6 decades off, too high in 12, which passes (rev-vdW-DF2 was 1.0 decades off, too high in 10, and passes). The 43 full layers' densities were 27% off, which misses. On metals the outcome was right for 42 of 43 molecules that react on heating, and 18 of 27 that leave whole, which misses. Another 5 of its slowest cases hadn't ended. No rate was checked for a precursor of Mo, Ru or Hf, on a native oxide, or for any precursor on a layer. The SiO₂ slab isn't in its lowest form. The values here count from the slab as it was prepared, unless they say otherwise.", "definitions": "Energies are electronic ones, in eV, with no zero-point term. A binding energy, a top and a reaction energy count from the surface and the molecule apart, and are negative where they lie lower. A reaction's top is its highest saddle, or what stands in for one, and its products may lie higher still. Its barrier is that top above the whole molecule's bound state, as it's given. No barrier was searched between that state and the gas or a path's start, so the desorption barrier is taken as the binding's size. A reaction's values are those of the site where its path was followed, and its product may lie lower at another. A table of the fastest reaction's rates takes each method's own fastest at each temperature. But on a layer each reaction's way in from the gas was followed too, and gives the top where it's the harder step. A layer's loss counts from the intact layer, with any co-reactant apart. It's that of one of the better-held molecules, so a weaker one may go sooner, and the last ones later. A method that has no value for it is given r²SCAN+rVV10's in the fates. Those and the uptakes are a freshly dosed layer's, before any co-reactant. A star marks what is bound to the surface, and ·H a molecule or ligand that has taken up a hydrogen.", "rates": {"about": "Rates are by transition-state theory, from each named method's energies on r²SCAN+rVV10's structures, with a value for each temperature. The spread is the range of the methods' logarithms. rev-vdW-DF2 and optB88-vdW are close kin, so their agreement shows little. Gases are ideal, with their translation, rigid rotation, symmetry number and spin. Calculated vibrations are r²SCAN+rVV10's harmonic ones, of the whole molecule and of the surface's light atoms that it engages. A small imaginary one counts as real, and any under 50 cm⁻¹ is raised to that. Estimated vibrations come from a rule of ours, which turns a gas's rigid motions into soft vibrations and is fitted to calculated ones, so their prefactors are only typical ones. On 919 calculated states, most of them outside that fit, it misses the free energy's thermal part by 12% on average (about 13-fold in a rate at 280 °C), and by far more with bulky ligands, so it's shifted to match a like calculated state where there is one. For a bulky precursor that is bonded or reacting on an insulator's layer, that shift instead comes from fits of ours to how tightly its structure is held, made on about 4,000 calculated states. With each face left out in turn, they miss those states' thermal part by 5% on average (about threefold in a rate at 250 °C). They're less sure in the most crowded states, and at a top that is no saddle. On a conductor's layer the same fits are used, and are less sure, since they were made on insulators. They're corrected there by half of their mean miss on the clean face, for that precursor or else for others. Every site is taken to cover 0.2 nm², to match the calculated one, to ignore its neighbours and to trap each molecule that strikes it while it's empty. Desorption follows from that by detailed balance. “At once” marks a constant over kT/h, about 10¹³ s⁻¹, where this theory fails and no spread is given. A reaction's rate is how fast an unreacted site is converted for good, if that were its only reaction. A product can fall back until its by-product leaves, or until a further step uses it up, which is assumed to take a second. Only the time that a site spends unreacted is counted, so a rate can exceed that step's. A layer's group that leaves as a molecule counts as lost only once it's in the gas. An H atom that splits off an arriving molecule on a metal is assumed not to return. The rate includes the wait for a molecule, so it can't exceed the collisions, and methods that all reach that limit may still differ on the barrier. Tunnelling, other conformers and a weakly bound molecule's free gliding are left out, so the spread isn't the whole error. These are single steps on an ideal face, and not rates of growth.", "celsius": [150, 250, 350], "pressures_Pa": {"precursor": 10, "inhibitor": 100, "co-reactant": 100}}, "surfaces": {"Cu(111)": {"is": "bare Cu(111)", "work_function_eV": {"r²SCAN+rVV10": 4.93}}, "SiO₂": {"is": "amorphous SiO₂ with 4.1 OH per nm²", "note": "This is one patch of 1.5 nm² of one glass, whose sites differ from each other and from other patches'. It has strained small rings, and hollows about 5 Å deep.", "slab's_band_edges_from_the_vacuum_eV": {"r²SCAN+rVV10": {"highest_filled": -8.15, "lowest_empty": -1.93}, "HSE06-D3(BJ)": {"highest_filled": -9.09, "lowest_empty": -1.75}}}}, "precursor_on_the_clean_surfaces": {"Cu(111)": {"cell": "0.88 nm², 64 atoms before the gas, 4×4 k-points and 510 eV", "doubts": ["Some of these results are doubtful; see the notes after them."], "whole_molecule": {"held_by": "3 bonds between its N and the face's Cu and 3 bonds between its Hf and the face's Cu", "shortest_distances_Å": {"its N to the face's Cu": 2.24, "its Hf to the face's Cu": 3.09}, "its_most_stretched_bond": "Hf–N, by 4%", "bader_charge_of_the_bound_molecule_e": 0.0, "binding_energy_eV": {"r²SCAN+rVV10": -1.37, "rev-vdW-DF2": -0.8, "optB88-vdW": -1.01, "spread": "0.57 eV (42%)"}, "vibrations": "calculated", "desorption": {"log10_prefactor_per_second_at_250_C": 21.4, "log10_rate_constant_per_second": {"r²SCAN+rVV10": [5.9, 8.9, 10.8], "rev-vdW-DF2": [12.6, "at once", "at once"], "optB88-vdW": [10.1, 12.3, "at once"], "spread": [6.7, null, null]}}}, "fastest_reaction_by_r²SCAN+rVV10_at_250_C": {"equation": "HfCp(NMe₂)₃ → C₁₁H₂₂HfN₃* + H*, by C–H scission", "doubts": ["Some of these results are doubtful; see the notes after them."], "sort": "scission of one of its C–H bonds", "lengths_at_its_top_Å": {"C–H, parting": 1.83}, "bader_charge_of_the_gas's_atoms_at_its_end_e": 0.03, "reaction_energy_eV": {"r²SCAN+rVV10": -0.87, "rev-vdW-DF2": -0.5, "optB88-vdW": -0.7, "spread": "0.37 eV (43%)"}, "vibrations": "calculated", "log10_prefactor_per_second_at_250_C": 15.0, "notes_on_the_results": {"doubts": ["By r²SCAN+rVV10 at 250 °C its H could return within a second, so its rate holds only if that H is carried off."]}}, "other_reactions": [{"equation": "HfCp(NMe₂)₃ → Hf(C₅H₅)(NMe₂)₂* + NMe₂*", "doubts": ["Some of these results are doubtful; see the notes after them."], "r²SCAN+rVV10": {"reaction_energy_eV": -1.3}, "notes_on_the_results": {"doubts": ["At 250 °C its product mostly falls back.", "On its path the molecule comes near its periodic image, so the values include that contact."]}}, {"equation": "HfCp(NMe₂)₃ → Hf(NMe₂)₃* + C₅H₅*", "doubts": ["Some of these results are doubtful; see the notes after them."], "r²SCAN+rVV10": {"reaction_energy_eV": -1.75}, "notes_on_the_results": {"doubts": ["Another proposed path, which might be lower, came to nothing in DFT.", "On its path the molecule comes near its periodic image, so the values include that contact.", "Its reaction energy is that of a lower form of the product, to which no way was calculated."]}}], "notes_on_the_results": {"doubts": ["The bound molecule comes within 2.3 Å of its periodic image, so its energy includes that contact."]}}, "SiO₂": {"cell": "1.45 nm², 101 atoms before the gas, 1×1 k-points and 540 eV", "doubts": ["Some of these results are doubtful; see the notes after them."], "whole_molecule": {"held_by": "1 hydrogen bond between its N and the face's H", "shortest_distances_Å": {"its N to the face's H": 1.6}, "its_most_stretched_bond": "Hf–N, by 5%", "bader_charge_of_the_bound_molecule_e": 0.15, "binding_energy_eV": {"r²SCAN+rVV10": -1.3, "rev-vdW-DF2": -1.15, "optB88-vdW": -1.51, "HSE06-D3(BJ)": -1.37, "ωB97M-V": -1.32, "spread": "0.36 eV (28%)"}, "vibrations": "calculated", "desorption": {"log10_prefactor_per_second_at_250_C": 20.6, "log10_rate_constant_per_second": {"r²SCAN+rVV10": [6.2, 9.0, 10.9], "rev-vdW-DF2": [8.0, 10.4, 12.0], "optB88-vdW": [3.7, 6.9, 9.1], "HSE06-D3(BJ)": [5.4, 8.3, 10.3], "ωB97M-V": [6.0, 8.8, 10.7], "spread": [4.3, 3.5, 2.9]}}}, "fastest_reaction_by_r²SCAN+rVV10_at_250_C": {"equation": "O–H* + HfCp(NMe₂)₃ → O–Hf(C₅H₅)(NMe₂)₂* + HNMe₂", "sort": "exchange of its NMe₂ with the face's O–H", "lengths_at_its_top_Å": {"O–H, parting": 1.85, "H–N, forming": 1.02, "Hf–O, forming": 2.92}, "reaction_energy_with_the_by_product_in_the_gas_eV": {"r²SCAN+rVV10": -1.74, "rev-vdW-DF2": -1.66, "optB88-vdW": -1.95, "HSE06-D3(BJ)": -1.9, "ωB97M-V": -1.85, "spread": "0.29 eV (17%)"}, "desorption_barrier_of_the_by_product_eV": {"r²SCAN+rVV10": 0.58, "rev-vdW-DF2": 0.46, "optB88-vdW": 0.57, "HSE06-D3(BJ)": 0.44, "ωB97M-V": 0.62, "spread": "0.18 eV (31%)"}, "vibrations": "calculated"}, "other_reactions": [{"equation": "O–H* + HfCp(NMe₂)₃ → O–Hf(NMe₂)₃* + CpH", "doubts": ["Some of these results are doubtful; see the notes after them."], "r²SCAN+rVV10": {"reaction_energy_with_the_by_product_in_the_gas_eV": -0.67}, "notes_on_the_results": {"doubts": ["Another proposed path, which might be lower, came to nothing in DFT."]}}], "notes_on_the_results": {"doubts": ["One of its paths starts from a minimum at about -1.8 eV in r²SCAN+rVV10, which lies below the bound molecule but wasn't counted as whole. A molecule that settles there is held more firmly, and may face higher barriers, than is given."]}}}, "inhibitor_on_the_clean_surfaces": {"Cu(111)": {"cell": "0.88 nm², 64 atoms before the gas, 4×4 k-points and 510 eV", "whole_molecule": {"held_by": "1 bond between its S and the face's Cu", "shortest_distances_Å": {"its S to the face's Cu": 2.34}, "bader_charge_of_the_bound_molecule_e": 0.05, "binding_energy_eV": {"r²SCAN+rVV10": -1.14, "rev-vdW-DF2": -0.9, "optB88-vdW": -1.0, "spread": "0.24 eV (21%)"}, "vibrations": "calculated", "desorption": {"log10_prefactor_per_second_at_250_C": 17.3, "log10_rate_constant_per_second": {"r²SCAN+rVV10": [4.6, 7.0, 8.7], "rev-vdW-DF2": [7.4, 9.3, 10.6], "optB88-vdW": [6.3, 8.4, 9.9], "spread": [2.8, 2.3, 1.9]}}}, "fastest_reaction_by_r²SCAN+rVV10_at_250_C": {"equation": "BuSH → SBu* + H*, by S–H scission", "doubts": ["Some of these results are doubtful; see the notes after them."], "sort": "scission of its S–H bond", "lengths_at_its_top_Å": {"S–H, parting": 1.67}, "bader_charge_of_the_gas's_atoms_at_its_end_e": -0.68, "vibrations": "calculated", "log10_prefactor_per_second_at_250_C": 13.1, "notes_on_the_results": {"doubts": ["Its reaction energy is that of a lower form of the product, to which no way was calculated."]}}, "other_reactions": [{"equation": "BuSH → SH* + C₄H₉*", "doubts": ["Some of these results are doubtful; see the notes after them."], "notes_on_the_results": {"doubts": ["At 250 °C its product mostly falls back.", "Its reaction energy is that of a lower form of the product, to which no way was calculated."]}}]}, "SiO₂": {"cell": "1.45 nm², 101 atoms before the gas, 1×1 k-points and 540 eV", "whole_molecule": {"held_by": "2 hydrogen bonds between its S and the face's H", "shortest_distances_Å": {"its S to the face's H": 2.17}, "bader_charge_of_the_bound_molecule_e": 0.09, "binding_energy_eV": {"r²SCAN+rVV10": -0.94, "rev-vdW-DF2": -0.9, "optB88-vdW": -1.14, "HSE06-D3(BJ)": -1.03, "ωB97M-V": -0.94, "spread": "0.24 eV (26%)"}, "vibrations": "calculated", "desorption": {"log10_prefactor_per_second_at_250_C": 17.4, "log10_rate_constant_per_second": {"r²SCAN+rVV10": [7.6, 9.5, 10.8], "rev-vdW-DF2": [8.1, 9.9, 11.1], "optB88-vdW": [5.2, 7.5, 9.1], "HSE06-D3(BJ)": [6.5, 8.6, 10.0], "ωB97M-V": [7.6, 9.5, 10.8], "spread": [2.9, 2.4, 2.0]}}}, "fastest_reaction_by_r²SCAN+rVV10_at_250_C": {"equation": "OH* + BuSH → SBu* + H₂O", "sort": "condensation of its S–H with the face's O–H group", "lengths_at_its_top_Å": {"S–H, parting": 1.68, "Si–O, parting": 1.74, "H–O, forming": 1.16, "Si–S, forming": 2.47}, "desorption_barrier_of_the_by_product_eV": {"r²SCAN+rVV10": 0.2, "rev-vdW-DF2": 0.06, "optB88-vdW": 0.13, "HSE06-D3(BJ)": 0.06, "ωB97M-V": 0.17, "spread": "0.14 eV (70%)"}, "vibrations": "calculated", "log10_prefactor_per_second_at_250_C": 11.9}, "other_reactions": [{"equation": "BuSH → SBu* + H*, by S–H scission, opening one of the face's Si–O bonds", "notes_on_the_results": {"doubts": ["At 250 °C its product mostly falls back.", "A path with a saddle 0.12 eV lower was passed over, for its poorer product or its other stages."]}}]}}, "inhibitor_layers": {"Cu(111)": {"form": "a layer of C₄H₉S from BuSH, held by S–Cu bonds (BuSH → C₄H₉S* + ½ H₂)", "molecules_in_the_cell": 9, "molecules_per_nm2": 6.1, "height_Å": 7.9, "bonds_to_the_face": {"S–Cu": {"for_each_molecule": 3.0, "mean_Å": 2.31}}, "share_of_the_face_hidden_from_above": 0.97, "widest_opening_from_above_Å": 0.4, "widest_opening_with_one_missing_Å": 2.2, "energy_of_adding_the_first_eV": {"r²SCAN+rVV10": -1.59, "rev-vdW-DF2": -1.2, "optB88-vdW": -1.23, "spread": "0.39 eV (25%)"}, "loss_by_heat": {"equation": "C₄H₉S* → C₄H₉* + S*", "doubts": ["Some of these results are doubtful; see the notes after them."], "reaction_energy_eV": {"r²SCAN+rVV10": 1.39, "rev-vdW-DF2": 1.29, "optB88-vdW": 1.25, "spread": "0.14 eV (10%)"}, "vibrations": "calculated and estimated", "log10_rate_of_crossing_its_top_per_molecule_per_second": {"r²SCAN+rVV10": [-5.1, -1.6, 0.7], "rev-vdW-DF2": [-3.7, -0.5, 1.7], "optB88-vdW": [-3.4, -0.3, 1.9], "spread": [1.7, 1.3, 1.2]}, "notes_on_the_results": {"doubts": ["By r²SCAN+rVV10 at 250 °C its product mostly falls back, so its rate of crossing is an upper limit on its decomposing by this path.", "In C₄H₉S* → C₄H₉* + S* nothing was followed to the gas. Its products lie where the path ended, which may be far above their lowest places. So the molecule may decompose nearly as fast as it crosses that top."]}}, "loss_by_H₂O": {"equation": "C₄H₉S* + H₂O → BuSH + OH*", "doubts": ["Some of these results are doubtful; see the notes after them."], "reaction_energy_with_the_by_product_in_the_gas_eV": {"r²SCAN+rVV10": 1.75, "rev-vdW-DF2": 1.65, "optB88-vdW": 1.76, "spread": "0.11 eV (6%)"}, "the_same_with_the_product_settled_to_a_lower_form_which_the_rates_do_not_use_eV": {"r²SCAN+rVV10": 1.51, "rev-vdW-DF2": 1.42, "optB88-vdW": 1.52, "spread": "0.10 eV (7%)"}, "vibrations": "calculated", "notes_on_the_results": {"doubts": ["A stretch of its way has no located saddle, and a higher one may lie there.", "This is of H₂O's binding. No bound state of the whole molecule was found."]}}}, "SiO₂": {"form": "a layer of C₄H₉S from BuSH, held by S–Si bonds, in place of some of the face's OH (BuSH + OH* → C₄H₉S* + H₂O)", "molecules_in_the_cell": 5, "molecules_per_nm2": 3.4, "height_Å": 3.5, "bonds_to_the_face": {"S–Si": {"for_each_molecule": 1.0, "mean_Å": 2.11}}, "share_of_the_face_hidden_from_above": 0.94, "widest_opening_from_above_Å": 1.6, "widest_opening_with_one_missing_Å": 2.4, "face's_protons_left_in_the_cell": {"O–H": 1}, "energy_of_adding_the_first_eV": {"r²SCAN+rVV10": 0.24, "rev-vdW-DF2": 0.19, "optB88-vdW": 0.06, "HSE06-D3(BJ)": 0.06, "ωB97M-V": 0.2, "spread": "0.18 eV (75%)"}, "notes_on_the_results": {"doubts": ["By r²SCAN+rVV10 this form wouldn't be taken up in 100 s at 100 Pa and then stay for a second, between 100 and 300 °C, so the layer may not form.", "At 200 °C, with the inhibitor at 100 Pa and what it gives off at 0.1 Pa, this layer's free energy is about 1.7 eV a cell above that of the clean face, by r²SCAN+rVV10 and a lone molecule's thermal terms. So it would fill only with more of the inhibitor, or less of that gas."]}}}, "precursor_on_a_full_layer": {"Cu(111)": {"note": "These take the layer as given, though r²SCAN+rVV10 doesn't show it to stay at 350 °C.", "cell": "1.48 nm², with 234 atoms in the slab and its layer, 2×2 k-points and a cutoff of 510 eV", "not_searched": ["The clean face's reaction HfCp(NMe₂)₃ → Hf(NMe₂)₃* + C₅H₅* wasn't searched here."], "whole_molecule": {"held_by": "no bond or hydrogen bond, going by distances", "shortest_distances_Å": {"its C to an inhibitor's H": 2.76}, "height_of_its_Hf_above_the_undisturbed_layer's_highest_heavy_atom_Å": 4.5, "bader_charge_of_the_bound_molecule_e": 0.01, "binding_energy_eV": {"r²SCAN+rVV10": -0.48, "rev-vdW-DF2": -0.46, "optB88-vdW": -0.72, "spread": "0.26 eV (54%)"}, "vibrations": "estimated", "desorption": {"log10_rate_constant_per_second": {"r²SCAN+rVV10": ["at once", "at once", "at once"], "rev-vdW-DF2": ["at once", "at once", "at once"], "optB88-vdW": [11.9, "at once", "at once"]}}}}, "SiO₂": "It wasn't calculated, since this layer isn't shown to stay at any of these temperatures, by any of the methods."}, "precursor_on_a_layer_with_one_molecule_missing": {"Cu(111)": {"note": "These take the layer as given, though r²SCAN+rVV10 doesn't show it to stay at 350 °C.", "cell": "1.48 nm², with 220 atoms in the slab and its layer, 2×2 k-points and a cutoff of 510 eV", "not_searched": ["The clean face's reaction HfCp(NMe₂)₃ → Hf(NMe₂)₃* + C₅H₅* wasn't searched here."], "whole_molecule": {"held_by": "no bond or hydrogen bond, going by distances", "shortest_distances_Å": {"its H to an inhibitor's H": 2.28}, "height_of_its_Hf_above_the_undisturbed_layer's_highest_heavy_atom_Å": 2.7, "bader_charge_of_the_bound_molecule_e": 0.01, "binding_energy_eV": {"r²SCAN+rVV10": -0.77, "rev-vdW-DF2": -0.64, "optB88-vdW": -1.01, "spread": "0.37 eV (48%)"}, "vibrations": "estimated", "desorption": {"log10_prefactor_per_second_at_250_C": 19.1, "log10_rate_constant_per_second": {"r²SCAN+rVV10": [11.3, 12.8, "at once"], "rev-vdW-DF2": [12.8, "at once", "at once"], "optB88-vdW": [8.4, 10.5, 11.9], "spread": [4.4, null, null]}}}, "fastest_reaction_by_r²SCAN+rVV10_at_250_C": {"equation": "HfCp(NMe₂)₃ → C₁₁H₂₂HfN₃* + H*, by C–H scission", "doubts": ["Some of these results are doubtful; see the notes after them."], "sort": "scission of one of its C–H bonds", "lengths_at_its_top_Å": {"C–H, parting": 2.42}, "reaction_energy_eV": {"r²SCAN+rVV10": 2.02, "rev-vdW-DF2": 1.94, "optB88-vdW": 1.46, "spread": "0.56 eV (28%)"}, "vibrations": "estimated", "log10_prefactor_per_second_at_250_C": 12.6, "notes_on_the_results": {"doubts": ["By r²SCAN+rVV10 at 250 °C its H could return within a second, so its rate holds only if that H is carried off.", "Its saddle wasn't followed down to the reactants and the products.", "Its product has a HfC₁₁H₂₂N₃ with no bond to the face or the layer. Whether that would stay wasn't calculated.", "The search drew one of the face's own Cu atoms 2.2 Å up, and the energies include that. No barrier to that was calculated.", "The search drew one of the face's own Cu atoms 2.2 Å up in the products, and the energies include that. No barrier to that was calculated."]}}}, "SiO₂": "It wasn't calculated, since this layer isn't shown to stay at any of these temperatures, by any of the methods."}, "comparison": {"about": "These are calculated steps on ideal slabs, and no forecast of whether or where a film grows, even where the methods agree. A rule that we built on such steps called 22 of 50 published cases of selective deposition rightly (44%), where always saying “no selectivity” gets 25. What follows comes from the same states as the rates above. The precursor's uptake is how often an empty site gains it for at least a second. Where the bound molecule stays that long, every collision is assumed to count, less any that a calculated saddle before that state turns back. Otherwise it's the collisions times the chance of its likeliest reaction that leaves its central atom there. It has a range where a product can fall back or carry that atom off, or where the whole molecule, if it ignored its neighbours, would fill most sites but leaves within a second, as the further step that uses that state up takes a second or no time. Where r²SCAN+rVV10 has a by-product leave within that second, its calculated exit is the further step, and gives no range. By our own criterion the inhibitor stays where a lone molecule takes the layer's form within 100 s at 100 Pa, and then can't return to the gas within a second. A form that loses an H to a metal, or an acidic one to a bare metallic nitride's N or a metal's adsorbed O (whose hop to the metal is assumed), stays instead unless it's over 0.2 eV uphill in free energy, with that H adsorbed or gone as H₂ at 0.1 Pa, and always where we lack the H's energy. The layer is then taken to be complete, unless heat removes one of its molecules, or takes one over the top of a scission on a metal (other than a β hydrogen's), within a second, which may only thin it, and the precursor then has no rate. Nor has it where a form that wouldn't last crosses such a top, or loses one of two fragments other than H, sooner than it returns to the gas. Otherwise, where no form stays the surface is taken to be clean, though a few molecules may still break there, and where only another form does, whose layer wasn't calculated, the precursor has no rate. A layer is full by our own cut-off on what a further molecule gains, and a missing molecule's site is as it was before the inhibitor came. Further bonds, cross-links and reactions of a molecule's leftover ligands are left out, and only a few sorts of loss were searched. A form that has given off a by-product is assumed not to return, though on a hydroxylated oxide it might, by taking a neighbouring OH's proton.", "the_inhibitor's_fate": {"Cu(111)": {"r²SCAN+rVV10": ["stays", "stays", "may decompose"], "rev-vdW-DF2": ["stays", "stays", "may decompose"], "optB88-vdW": ["stays", "stays", "thins or decomposes"]}, "SiO₂": {"r²SCAN+rVV10": ["reacts too slowly to stay", "reacts too slowly to stay", "reacts too slowly to stay"], "rev-vdW-DF2": ["reacts too slowly to stay", "reacts too slowly to stay", "reacts too slowly to stay"], "optB88-vdW": ["reacts too slowly to stay", "reacts too slowly to stay", "reacts too slowly to stay"], "HSE06-D3(BJ)": ["reacts too slowly to stay", "reacts too slowly to stay", "reacts too slowly to stay"], "ωB97M-V": ["reacts too slowly to stay", "reacts too slowly to stay", "reacts too slowly to stay"]}}, "log10_of_the_precursor's_uptake_on_Cu(111)_over_that_on_SiO₂": {"without the inhibitor": {"r²SCAN+rVV10": [0.0, -0.1, -0.8], "rev-vdW-DF2": [-1.6, -2.5, -3.1], "optB88-vdW": [-0.1, -0.8, -1.6], "spread": [1.6, 2.4, 2.3]}}, "at_250_C": {"the inhibitor": "By r²SCAN+rVV10, on Cu(111) the inhibitor stays, and on SiO₂ it reacts too slowly to stay. On Cu(111) heat breaks up a better-held molecule of the layer in very roughly 10^2 s (C₄H₉S* → C₄H₉* + S*, +1.4 eV), though its fragments lie so high, where its path ended, that they would nearly always rejoin. What that leaves can differ from the calculated gap.", "without the inhibitor": "By r²SCAN+rVV10, on Cu(111) the precursor is taken up by reacting (HfCp(NMe₂)₃ → C₁₁H₂₂HfN₃* + H*, by C–H scission), at about 10^4 s⁻¹. On Cu(111) that holds only if the H that it loses doesn't return, which is unlikely unless it reacts further, as the step is uphill in free energy even with that H gone as H₂. On SiO₂ the precursor is taken up by reacting (O–H* + HfCp(NMe₂)₃ → O–Hf(C₅H₅)(NMe₂)₂* + HNMe₂), at about 10^4 s⁻¹. Its calculated uptake is within tenfold on the two by r²SCAN+rVV10 and optB88-vdW, but at least tenfold faster on SiO₂ by rev-vdW-DF2. It's over 1 s⁻¹ on both by all 3 methods."}}, "run_times": {"about": "Measured hours of all the calculations that this pair draws on, most of which other records share. A card is a GPU.", "programs": ["dft", "dft", "PET-MAD-S 1.6.0", "dft-python", "simple-dftd3 1.7"], "r²SCAN+rVV10": {"core_hours": 2169.76, "card_hours": 0.39}, "rev-vdW-DF2": {"core_hours": 264.65}, "optB88-vdW": {"core_hours": 257.17}, "HSE06-D3(BJ)": {"core_hours": 2.63, "card_hours": 0.16}, "ωB97M-V": {"core_hours": 16.94, "card_hours": 0.31}, "searches, and other runs": {"core_hours": 1120.67, "card_hours": 0.24}}}